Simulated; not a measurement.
{"material": "amorphous Zn₄₀Ga₃₀Sn₃₀ oxide", "nominal_atomic_percent": {"Ga": 12.24, "O": 59.18, "Sn": 12.24, "Zn": 16.33}, "how_its_cells_were_made": "The learned potential PET-MAD-S 1.6 cooled 6 melts of about 98 atoms (starting temperature 3000 to 3700 K) at 67 to 82 K/ps, with its pressure corrected to DFT's, to 45% of their starting temperature, and then to 300 K in a few ps. VASP, in r²SCAN+rVV10 without spin, then relaxed each glass's atoms and volume at 0 K. Springs kept the hot anions from pairing. So fast a quench leaves more disorder than a real glass has, and the composition may really crystallise or unmix.", "cell": "Number 3 of 6. One cell's values scatter about the glass's.", "atoms_in_the_cell": {"Ga": 12, "O": 58, "Sn": 12, "Zn": 16}, "structure": {"method": "A learned potential's quench, last relaxed in r²SCAN+rVV10 by our DFT code.", "cubic_cell_side_angstrom": 10.656, "positions_angstrom": {"Ga": [[9.86, 8.0, 3.76], [4.87, 6.67, 5.22], [2.24, 10.32, 6.28], [9.76, 4.86, 4.08], [6.83, 8.84, 4.59], [4.73, 9.83, 1.02], [8.33, 2.64, 5.89], [10.4, 1.46, 7.58], [5.08, 9.01, 7.24], [6.67, 1.43, 2.51], [4.17, 0.97, 8.64], [9.26, 5.37, 1.37]], "O": [[6.86, 2.3, 4.84], [6.32, 3.26, 2.26], [6.67, 7.36, 5.78], [0.97, 0.98, 6.29], [6.73, 9.22, 8.28], [0.6, 5.02, 5.14], [1.44, 2.39, 3.68], [8.79, 6.35, 7.77], [3.65, 10.26, 7.51], [8.41, 9.17, 3.72], [5.64, 3.03, 10.01], [2.24, 5.03, 2.67], [4.25, 8.38, 5.66], [9.65, 7.41, 5.45], [9.77, 6.38, 2.94], [9.51, 8.66, 8.62], [5.62, 4.97, 6.09], [10.1, 4.02, 2.38], [6.26, 10.16, 5.82], [0.31, 1.8, 1.22], [4.97, 10.55, 9.93], [7.74, 1.29, 9.35], [3.59, 4.98, 8.92], [6.42, 10.61, 1.33], [4.65, 5.19, 0.75], [2.41, 7.02, 0.3], [4.86, 7.98, 0.68], [5.38, 1.67, 7.39], [2.69, 3.14, 6.86], [4.29, 2.95, 4.57], [3.24, 10.04, 2.03], [7.8, 3.75, 7.25], [5.69, 8.5, 3.23], [10.6, 1.12, 9.33], [3.04, 2.36, 1.37], [7.45, 5.8, 1.57], [8.51, 1.35, 2.27], [0.15, 9.05, 2.54], [0.09, 3.26, 7.41], [8.51, 3.72, 0.18], [2.84, 1.92, 9.39], [9.8, 6.38, 10.58], [1.14, 6.5, 8.12], [7.51, 8.36, 0.23], [3.31, 0.25, 4.88], [4.31, 7.62, 8.22], [1.39, 8.72, 6.55], [5.26, 0.74, 3.42], [3.2, 5.99, 5.79], [7.93, 4.87, 4.66], [6.54, 5.94, 9.55], [1.52, 9.77, 10.65], [2.67, 7.64, 3.19], [9.03, 10.41, 0.26], [5.17, 5.82, 3.57], [9.78, 2.91, 4.82], [1.32, 4.13, 10.47], [8.85, 1.04, 6.68]], "Sn": [[8.23, 7.11, 9.55], [7.5, 5.62, 6.48], [5.1, 1.24, 5.4], [6.54, 4.38, 0.48], [10.46, 7.59, 7.19], [1.41, 3.53, 1.77], [7.06, 10.2, 10.1], [4.36, 6.59, 9.91], [1.87, 8.56, 1.55], [9.25, 1.83, 0.1], [5.92, 4.05, 4.11], [1.15, 3.08, 5.61]], "Zn": [[6.47, 7.47, 1.8], [10.13, 1.97, 3.14], [1.04, 6.0, 9.98], [7.65, 10.45, 7.21], [8.97, 10.01, 2.1], [1.67, 3.43, 8.61], [1.94, 1.0, 0.24], [2.69, 7.29, 7.17], [3.73, 6.13, 2.2], [10.52, 9.78, 9.78], [1.98, 6.06, 4.28], [3.9, 4.57, 7.03], [3.9, 9.22, 3.84], [6.69, 2.75, 8.45], [3.74, 3.49, 10.4], [3.34, 1.65, 3.2]]}}, "density": {"method": "The volume that VASP's r²SCAN+rVV10 gave after the learned potential's quench.", "known_error": "It was 4% from the measured density (root mean square) in 45 oxide glasses and dense films.", "g_per_cm3": 5.81}, "thermal_conductivity": {"method": "Calculated by the harmonic theory of Allen and Feldman, in r²SCAN+rVV10 without spin, by our plane-wave PAW DFT code. That relaxed the cell's atoms again at its volume, to 0.003 eV/Å, and found its force constants by perturbation theory, at 500 eV and Γ. They were interpolated to 4×4×4 wavevectors, with the long-ranged forces of the Born charges. A mode's diffusivity sums its couplings to the others by the heat flux, and we gave that sum's delta function a Gaussian's standard deviation of 1.1 meV, which is four spacings of the lower half of the modes. The modes have Bose–Einstein statistics, and the structure is frozen at every temperature. Anharmonicity, the long free paths of sound waves, any electrons' heat and a film's interfaces are left out.", "known_error": "It usually reads low, and it failed its check on films. For about 55 bulk oxide glasses at room temperature, it gave a median 0.8 of the measured value, and 0.65 to 1.1 for eight in ten. About a quarter of those were measured as diffusivities, which we multiplied by our own heat capacities. For 19 oxide and nitride films the median was 0.8 too, but that range was 0.5 to 1.6, and it predicted the changes between one laboratory's films no better than assuming none. In–Zn and In–Ga–Zn oxides read 0.45 to 0.75, and no oxide of Hf or Zr could be checked. Other temperatures are nearly unchecked, and the cold values can be much lower still, as Si₃N₄'s was at 100 K.", "at_300_k_w_per_m_k": 0.797, "along_x_y_and_z_at_300_k_w_per_m_k": [0.793, 0.757, 0.84], "by_temperature_w_per_m_k": {"100 K": 0.443, "150 K": 0.586, "200 K": 0.683, "250 K": 0.75, "300 K": 0.797, "400 K": 0.854, "500 K": 0.885, "600 K": 0.903}}, "dielectric_response": {"method": "Perturbation theory in r²SCAN+rVV10 by our DFT code, on a shifted 2×2×2 mesh, with the ions' part from the harmonic modes at Γ. One soft mode can dominate that part in a cell.", "known_error": "These weren't themselves checked against measurements. In 356 oxide cells both constants were a median 2% above those of a method in VASP, whose static constant erred by about 25% against measured oxides. That one was 1.6 to 1.8 times too high for five of nine films with much La or Zr, and only 0.4 to 0.6 of the four highest measured constants, those of Nb₂O₅, SrTa₂O₆, LaLuO₃ and a bismuth borate.", "electronic_dielectric_constant": 4.0, "static_dielectric_constant": 13.1, "mean_born_charges_e": {"Ga": 2.95, "O": -2.02, "Sn": 3.92, "Zn": 2.18}}, "run_times": ["r²SCAN+rVV10 relaxation, perturbation theory with a field and Allen–Feldman sums in our DFT code (98 atoms): 543 s on 16 vCPUs (AMD EPYC)."]}